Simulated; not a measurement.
{"formula": "HfCrC", "space_group": "P-62m", "property": "surface energy and work function", "of": {"face": "(1 0 -1 0)", "termination": "Hf, with C at 0.40 Å beneath it as cut"}, "method": {"name": "r²SCAN on a slab", "program": "dft", "known_error": "In our r²SCAN tests on four faces of Fe and Ni, work functions were 0.25 to 1.0 eV too low, and Fe's mean surface energy matched measurement; other magnets' are untested."}, "notes": ["The surface stress is rough: in our test on one face of a metal, it went from 0.8 to 1.9 N/m with the mesh and the thickness.", "The moments are sizes, for each element's outermost atoms, however deep those lie. Each is within a sphere whose radius is about 0.4 of its atom's shortest bond, so a change in that bond at the face changes the value by that alone.", "The cut breaks 20.2 Hf–C (2.46 Å), 20.2 Hf–Cr (2.70 Å), 20.2 Hf–Hf (3.23 Å) and 10.1 Cr–C (2.40 Å) bonds per nm², for the two new faces together.", "The slab is bare and stoichiometric. A learned potential (PET-OMat) chose its cut and starting positions, from which r²SCAN relaxed it. A reconstruction may have been missed, and no other thickness was tried.", "The values leave out spin–orbit coupling.", "The remaining notes are on the crystal's structure and ground state.", "r²SCAN can give a metal moments that are too large, or that the real one lacks, and can choose the wrong order."], "caution": "Some of these results are doubtful; see the notes after them.", "structure": {"cell": {"a": 6.16, "c": 3.207}, "sites": [["Hf", "3f", 0.409, 0, 0], ["Cr", "3g", 0.7619, 0, 0.5], ["C", "1a", 0, 0, 0], ["C", "2d", "1/3", "2/3", 0.5]], "relaxed_in": "r²SCAN", "starting_structure": "a guess, made by putting other elements into a known structure and scaling its cell", "slab": {"atoms": 18, "thickness_A": 10.7, "surface_cell": {"a": 3.21, "b": 6.16, "gamma": 90.0}}}, "values": {"surface_energy_J_per_m2": 2.17, "work_function_eV": 3.96, "tensile_surface_stress_averaged_over_directions_N_per_m": 3.0, "outer_atoms_move_out_from_slab_middle_A": {"Hf": -0.04}, "moment_within_spheres_of_topmost_atoms_μB": {"Cr": 2.71}, "their_moment_within_spheres_in_the_crystal_μB": {"Cr": 1.52}}, "ground_state": {"method": "r²SCAN", "program": "dft", "energy_above_hull_meV_per_atom": 506, "magnetic_order": "ferromagnetic"}, "notes_on_the_results": {"notes": ["Those differ slightly, which adds to the error of any difference between the runs, and can by itself fail a check.", "The slab was started in the crystal's magnetic order, and no other was tried, but the spins of some Cr atoms near a face turned over."]}, "run_times": {"this_property": ["The learned potential PET-OMat, first guess at the structure, which DFT may not use (9 atoms): 10 s on 4 vCPUs (AMD EPYC).", "The learned potential PET-OMat, screening and relaxations of candidate slabs, 3 runs (at most 96 atoms): from 39 s (1 face) to 4.6 min (10 faces) on 16 vCPUs (AMD EPYC), summing to 7.7 min.", "r²SCAN relaxation in a fixed cell (18 atoms, 72 k-points, spin-polarised, cell with vacuum, 7 steps): 10 min on 16 vCPUs (AMD EPYC).", "r²SCAN single point, 8 runs (spin-polarised): from 20 s (9 atoms, 1,701 k-points) to 6.7 min (72 atoms, 51 k-points, cell with vacuum) on 16 vCPUs (AMD EPYC), summing to 16 min.", "r²SCAN relaxation in a fixed cell, 3 runs (spin-polarised, cell with vacuum): from 2.0 min (36 atoms, 36 k-points, 10 steps) to 7.7 min (72 atoms, 24 k-points, 8 steps) on 16 vCPUs (AMD EPYC), summing to 13 min.", "Together these used 13 vCPU-hours.", "These runs were for 4 cuts of its faces together."]}}